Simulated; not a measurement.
{"material": "amorphous Hf₅₀Zr₃₄Al₁₆ oxynitride with 23% N", "family": "amorphous high-κ oxides", "design": {"base": "Hf", "second": "Al", "second_percent": 16, "third": "Zr", "third_percent": 34, "fourth": null, "fourth_percent": 0, "nitrogen": 23}, "nominal_atomic_percent": {"Al": 5.88, "Hf": 18.37, "N": 14.55, "O": 48.71, "Zr": 12.49}, "method": "One cell of this glass, which learned potentials quenched from the melt and DFT then relaxed. One cell's values scatter about the glass's. Springs kept the hot anions from pairing. So fast a quench leaves more disorder than a real glass has, and the composition may really crystallise or unmix. VASP then calculated the cells in r²SCAN+rVV10 at one k-point, without spin. A cell counts as relaxed if no force is over 0.15 eV/Å. A learned potential proposes how the ions follow a strain or a field, and directions in which it slides are pinned. That can leave one cell's modulus a fifth too high. The moduli are Voigt's averages, an upper bound. Neighbours are counted within 1.32 times the cation's usual distance to its three nearest anions, and their means are over the cations. The mean bond length averages each kind of bond's median. The formation energy is from the elements' crystals and molecules, whose runs had their own cutoff and k-meshes, with no correction. The electrons' responses are plain r²SCAN's. The spectrum is of independent electrons on a finer mesh, with the empty bands raised by HSE06's shift. Tauc's line is fitted where α is 30,000 to 200,000 per cm, and no gap is given where it ends well below the cells' lowest transitions. The index is at 633 nm, from ε∞ in a finite field, with that spectrum's dispersion.", "check_against_measurements": {"summary": "Against measurements on dense films and bulk glasses of oxides and oxynitrides, this method's mean error, and its root-mean-square error in a change, were: density 1% low and 5% (45 cases); Young's modulus 18% low and 21% (29 cases); index 1% high and 3% (34 cases); dielectric constant κ 3% low and 37% (76 cases); Tauc gap 13% low and 23% (31 cases, and 1 with no value). Over amorphous materials of all sorts, they were 1% high and 2% for 50 bond lengths, and 1% high and 13% for 53 coordination numbers. No formation energy or thermal conductivity was compared.", "properties": {"density": {"bar": "met", "least_change_taken_as_resolved": "12%"}, "Young's modulus": {"bar": "missed, with an error in a change of 21% (23% among films), against a bar of 11% and 64% for predicting no change", "least_change_taken_as_resolved": "26%"}, "refractive index": {"bar": "missed, with an error in a change of 4.1% among films, against a bar of 3.5% and 19% for predicting no change", "least_change_taken_as_resolved": "7%"}, "dielectric constant κ": {"bar": "missed, with an error in a change of 37% (45% among films), against a bar of 15% and 90% for predicting no change", "least_change_taken_as_resolved": "57%"}, "Tauc gap": {"bar": "missed, with an error in a change of 23%, against a bar of 9% and 39% for predicting no change", "least_change_taken_as_resolved": "26%"}, "mean bond length": {"bar": "missed, with an error in a change of 2.7% among films, against a bar of 2% and 22% for predicting no change", "least_change_taken_as_resolved": "4%"}, "mean coordination number": {"bar": "missed, with an error in a change of 13% (15% among films), against a bar of 10% and 69% for predicting no change", "least_change_taken_as_resolved": "17%"}}}, "known_limit": "In the comparison with measurements, five of nine films with much La or Zr had a calculated κ of 1.6 to 1.8 times the measured one, though two of LaLuO₃ had a third too little. So a rise in κ that comes from adding either may not be real.", "atoms_in_the_cell": {"Al": 6, "Hf": 18, "N": 14, "O": 48, "Zr": 12}, "density_g_per_cm3": 7.401, "youngs_modulus_gpa": 155.763, "mean_coordination": 5.889, "mean_bond_length_angstrom": 2.093, "formation_energy_ev_per_atom": -3.139, "static_dielectric_constant": 20.33, "refractive_index": 2.245, "tauc_gap_ev": 3.677, "bulk_modulus_gpa": 146.411, "shear_modulus_gpa": 58.881, "electronic_dielectric_constant": 4.805, "hse06_gap_between_levels_at_gamma_ev": 3.74, "failures": [], "structure_from_the_learned_potential": {"cubic_cell_side_angstrom": 10.714, "positions_angstrom": {"Al": [[6.136, 9.677, 1.232], [1.493, 0.189, 7.593], [8.305, 2.734, 9.902], [2.09, 5.087, 8.918], [10.164, 0.169, 9.418], [9.275, 1.228, 1.728]], "Hf": [[6.373, 2.184, 1.703], [9.224, 8.493, 0.22], [5.262, 7.153, 3.638], [10.572, 6.894, 2.851], [4.362, 7.338, 0.426], [8.455, 2.582, 4.357], [1.49, 9.898, 0.781], [1.138, 3.58, 2.953], [7.211, 8.842, 8.432], [2.654, 3.226, 5.876], [7.533, 5.415, 1.992], [5.646, 3.77, 4.828], [8.083, 9.564, 3.659], [10.463, 3.198, 7.727], [10.201, 9.147, 6.081], [4.729, 6.519, 6.914], [2.599, 9.159, 4.482], [4.345, 10.033, 9.09]], "N": [[2.071, 2.042, 4.168], [8.155, 7.226, 9.39], [5.413, 3.473, 0.498], [0.524, 6.367, 9.433], [2.537, 3.173, 1.559], [9.167, 4.675, 8.486], [3.062, 8.905, 10.463], [5.774, 5.241, 3.258], [1.406, 1.897, 6.888], [4.575, 2.377, 6.444], [8.342, 4.324, 0.266], [1.308, 10.093, 5.664], [4.854, 2.7, 3.225], [1.661, 4.679, 4.544]], "O": [[3.855, 7.664, 5.127], [6.248, 6.759, 5.616], [2.773, 9.665, 7.88], [8.468, 8.234, 6.906], [4.007, 10.681, 4.524], [9.608, 1.887, 9.055], [5.269, 7.988, 8.204], [0.094, 8.502, 1.674], [5.876, 9.251, 10.267], [6.177, 6.248, 0.456], [9.438, 8.123, 4.328], [0.583, 7.838, 7.207], [5.371, 0.443, 1.724], [10.416, 10.466, 7.648], [1.314, 0.7, 9.434], [3.097, 6.252, 9.976], [0.89, 3.692, 9.802], [9.144, 6.683, 1.18], [9.825, 2.694, 5.842], [7.29, 7.404, 3.321], [3.737, 6.439, 2.073], [8.538, 9.93, 9.524], [10.2, 2.251, 2.984], [4.148, 4.851, 5.739], [8.059, 0.853, 2.971], [5.159, 8.488, 2.068], [2.743, 6.524, 7.508], [3.266, 3.725, 8.984], [2.179, 9.928, 2.722], [1.336, 4.512, 7.284], [6.822, 1.86, 5.152], [2.747, 0.75, 0.895], [4.157, 1.29, 9.344], [0.558, 5.254, 1.808], [6.974, 3.034, 8.84], [1.254, 7.519, 4.242], [5.882, 10.458, 7.658], [6.558, 9.719, 4.786], [7.597, 4.312, 5.294], [5.563, 5.112, 8.154], [0.265, 9.071, 9.877], [9.412, 10.688, 4.901], [7.877, 9.369, 1.551], [9.117, 5.515, 3.423], [8.028, 1.638, 0.536], [7.633, 3.45, 2.743], [10.361, 0.308, 0.714], [9.989, 6.018, 5.993]], "Zr": [[9.681, 6.599, 8.025], [3.446, 1.217, 2.777], [8.159, 6.328, 5.032], [5.044, 2.962, 8.384], [1.895, 7.893, 8.976], [2.447, 2.285, 10.302], [10.28, 5.064, 10.695], [7.125, 5.289, 9.533], [0.487, 1.184, 5.11], [1.388, 6.16, 5.84], [5.508, 0.49, 5.778], [4.275, 4.358, 1.888]]}}, "structure_relaxed_by_dft": {"cubic_cell_side_angstrom": 10.683, "positions_angstrom": {"Al": [[6.104, 9.641, 1.255], [1.495, 0.141, 7.556], [8.291, 2.692, 9.881], [2.115, 5.094, 8.895], [10.129, 0.128, 9.29], [9.196, 1.166, 1.731]], "Hf": [[6.292, 2.179, 1.659], [9.228, 8.505, 0.261], [5.187, 7.09, 3.666], [10.564, 6.838, 2.868], [4.364, 7.337, 0.476], [8.414, 2.649, 4.306], [1.48, 9.882, 0.766], [1.059, 3.584, 2.945], [7.267, 8.833, 8.364], [2.62, 3.224, 5.889], [7.485, 5.429, 2.005], [5.594, 3.77, 4.807], [8.016, 9.533, 3.666], [10.452, 3.204, 7.682], [10.326, 8.908, 5.883], [4.758, 6.488, 6.953], [2.635, 9.195, 4.458], [4.385, 9.985, 9.069]], "N": [[2.004, 2.086, 4.186], [8.185, 7.223, 9.371], [5.274, 3.408, 0.431], [0.58, 6.324, 9.41], [2.463, 3.149, 1.563], [9.152, 4.71, 8.429], [3.083, 8.883, 10.462], [5.691, 5.206, 3.217], [1.383, 1.9, 6.919], [4.552, 2.415, 6.414], [8.319, 4.305, 0.265], [1.391, 10.097, 5.681], [4.798, 2.725, 3.175], [1.632, 4.764, 4.463]], "O": [[3.67, 7.537, 5.177], [6.201, 6.731, 5.594], [2.812, 9.628, 7.883], [8.505, 8.218, 6.841], [4.018, 0.011, 4.519], [9.579, 1.869, 8.999], [5.313, 8.02, 8.137], [0.19, 8.402, 1.646], [5.86, 9.162, 10.277], [6.168, 6.21, 0.463], [9.332, 8.04, 4.195], [0.724, 7.799, 7.211], [5.32, 0.437, 1.708], [10.413, 10.343, 7.543], [1.287, 0.665, 9.42], [3.138, 6.173, 10.061], [0.868, 3.66, 9.747], [9.113, 6.69, 1.235], [9.765, 2.677, 5.824], [7.215, 7.297, 3.295], [3.682, 6.471, 2.139], [8.521, 9.916, 9.503], [10.105, 2.251, 2.931], [4.064, 4.879, 5.723], [7.987, 0.856, 3.001], [5.144, 8.479, 2.143], [2.826, 6.455, 7.622], [3.234, 3.7, 8.882], [2.119, 9.965, 2.732], [1.328, 4.559, 7.216], [6.775, 1.892, 5.093], [2.738, 0.753, 0.879], [4.132, 1.27, 9.302], [0.563, 5.24, 1.768], [6.983, 3.019, 8.807], [1.096, 7.702, 4.385], [5.942, 10.497, 7.679], [6.519, 9.661, 4.845], [7.542, 4.328, 5.267], [5.579, 5.083, 8.133], [0.278, 9.021, 9.828], [9.481, 10.515, 4.796], [7.842, 9.351, 1.573], [9.107, 5.421, 3.431], [7.97, 1.619, 0.538], [7.521, 3.456, 2.714], [10.259, 0.2, 0.73], [10.018, 6.178, 5.929]], "Zr": [[9.734, 6.615, 7.991], [3.377, 1.247, 2.764], [8.154, 6.32, 5.031], [5.047, 2.934, 8.402], [1.927, 7.867, 9.0], [2.427, 2.272, 10.245], [10.254, 5.053, 10.653], [7.165, 5.293, 9.477], [0.451, 1.148, 5.129], [1.647, 6.226, 5.799], [5.514, 0.518, 5.791], [4.187, 4.36, 1.828]]}}, "run_times": ["melt and quench on the learned potential PET-MAD-S 1.6 (with VASP's single points, to correct its pressure), 6 runs (95 to 101 atoms): 4,795 to 7,628 s each on 4 vCPUs (AMD EPYC).", "r²SCAN+rVV10 relaxation in VASP, 6 runs (95 to 101 atoms): 378 to 895 s each on 16 vCPUs (AMD EPYC).", "r²SCAN response to a field in VASP, 4 runs (98 to 101 atoms): 1,254 to 1,779 s each on 16 vCPUs (AMD EPYC, Intel Xeon).", "r²SCAN+rVV10 force constants in VASP, 4 runs (98 to 101 atoms): 670 to 908 s each on 16 vCPUs (AMD EPYC).", "r²SCAN+rVV10 elastic constants in VASP, 6 runs (95 to 101 atoms): 739 to 1,843 s each on 16 vCPUs (AMD EPYC, Intel Xeon).", "HSE06 levels in VASP, 4 runs (98 to 101 atoms): 223 to 368 s each on 16 vCPUs (AMD EPYC, Intel Xeon).", "r²SCAN optical spectrum in VASP, 4 runs (98 to 101 atoms): 653 to 1,394 s each on 16 vCPUs (AMD EPYC)."]}